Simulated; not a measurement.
{"series": "added Br (1 for each (1×1) cell), on bare B2 (110) faces of the class: metal", "what_changes": "the material, and with it the slab's cell and thickness", "about": "These values are gathered from the members' own records, and the series may have further members that aren't given here. A pair of members is compared in the methods that have both. The methods disagree on it if two put it in opposite orders, each by more than any stated margin, and it's otherwise too close to tell if one is within that margin. Signs are counted likewise. A percentage is null where the mean size is within the margin. Agreement between methods doesn't show that they're right.", "quantities": [{"quantity": "the mean energy of 1/2 Br₂(g) → Br(surface), in eV", "methods_and_checks": ["r²SCAN+rVV10, on the lowest structures that a search on learned potentials and DFT's relaxations found. A mean or a change counts from the starting surface. RPBE and rev-vdW-DF2 are single points on the r²SCAN+rVV10 structures and lattice, and of those only rev-vdW-DF2 has dispersion. The cell keeps the untreated lattice, so a modified layer can be strained. Energies have no zero-point, thermal or spin–orbit terms, and none is a barrier. Against measurements, r²SCAN+rVV10 overbound atoms on metals by a mean 12% of their bonds (28% for halogens), where RPBE erred by 5%, and its shifts of levels were off by 38%. Both missed our marks."], "members": [{"member": "bare NiAl(110), at 8.7 per nm²", "note": "The added atoms lie on the surface, and break none of its back bonds.", "r²SCAN+rVV10": -1.9, "RPBE": -1.13, "rev-vdW-DF2": -1.68}, {"member": "bare RuAl(110), at 8.0 per nm²", "note": "The added atoms lie on the surface, and break none of its back bonds. Its own record lists a doubt.", "r²SCAN+rVV10": -2.25, "RPBE": -1.42, "rev-vdW-DF2": -1.97}], "agreement": {"margin": 0.03, "all methods": {"on_each_member's_sign": {"agree": 2, "disagree": 0}, "on_each_pair's_order": {"agree": 1, "disagree": 0}}, "RPBE against r²SCAN+rVV10": {"on_each_member's_sign": {"agree": 2, "disagree": 0}, "on_each_pair's_order": {"agree": 1, "disagree": 0}, "mean_difference": 0.8, "mean_absolute_difference_as_percent_of_the_mean_size": 38.6, "mean_absolute_difference_in_changes_between_members_as_percent_of_their_mean_size": 17.1}, "rev-vdW-DF2 against r²SCAN+rVV10": {"on_each_member's_sign": {"agree": 2, "disagree": 0}, "on_each_pair's_order": {"agree": 1, "disagree": 0}, "mean_difference": 0.25, "mean_absolute_difference_as_percent_of_the_mean_size": 12.0, "mean_absolute_difference_in_changes_between_members_as_percent_of_their_mean_size": 17.1}}}, {"quantity": "the change of the work function, in eV", "methods_and_checks": ["r²SCAN+rVV10, on the lowest structures that a search on learned potentials and DFT's relaxations found. A mean or a change counts from the starting surface. RPBE and rev-vdW-DF2 are single points on the r²SCAN+rVV10 structures and lattice, and of those only rev-vdW-DF2 has dispersion. The cell keeps the untreated lattice, so a modified layer can be strained. Energies have no zero-point, thermal or spin–orbit terms, and none is a barrier. Against measurements, r²SCAN+rVV10 overbound atoms on metals by a mean 12% of their bonds (28% for halogens), where RPBE erred by 5%, and its shifts of levels were off by 38%. Both missed our marks."], "members": [{"member": "bare NiAl(110), at 8.7 per nm²", "r²SCAN+rVV10": -0.16, "RPBE": -0.17, "rev-vdW-DF2": -0.11}, {"member": "bare RuAl(110), at 8.0 per nm²", "note": "Its own record lists a doubt.", "r²SCAN+rVV10": -0.18, "RPBE": -0.2, "rev-vdW-DF2": -0.23}], "agreement": {"margin": 0.03, "all methods": {"on_each_member's_sign": {"agree": 2, "disagree": 0}, "on_each_pair's_order": {"agree": 0, "disagree": 0, "too_close_to_tell": 1}}, "RPBE against r²SCAN+rVV10": {"on_each_member's_sign": {"agree": 2, "disagree": 0}, "on_each_pair's_order": {"agree": 0, "disagree": 0, "too_close_to_tell": 1}, "mean_difference": -0.015, "mean_absolute_difference_as_percent_of_the_mean_size": 8.8, "mean_absolute_difference_in_changes_between_members_as_percent_of_their_mean_size": null}, "rev-vdW-DF2 against r²SCAN+rVV10": {"on_each_member's_sign": {"agree": 2, "disagree": 0}, "on_each_pair's_order": {"agree": 0, "disagree": 0, "too_close_to_tell": 1}, "mean_difference": 0.0, "mean_absolute_difference_as_percent_of_the_mean_size": 29.4, "mean_absolute_difference_in_changes_between_members_as_percent_of_their_mean_size": null}}}]}